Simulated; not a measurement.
{"formula": "UB2", "space_group": "P6/mmm", "property": "relaxed structure and ground state", "method": {"name": "r²SCANh", "program": "dft", "in_general": "The crystal is relaxed with density functional theory in a plane-wave PAW code, using r²SCANh, a hybrid of r²SCAN with a tenth of exact exchange, with spin. DFT starts from a learned potential's guess (PET-MAD or PET-OMat) where that lies near the starting structure, and from the starting structure too where the guess goes far. A few collinear magnetic orders are tried wherever a moment survives, and the relaxation keeps the starting symmetry unless such an order lowers it. All this is at 0 K, for perfectly ordered crystals, without zero-point energy, spin–orbit coupling, a Hubbard U or long-range dispersion forces. Here r²SCAN relaxes each crystal first and searches its magnetic orders. r²SCANh then relaxes it again on a coarser k-mesh, and its energy is corrected to the usual mesh by the change that r²SCAN shows between the two. That leaves an error of about 2 meV per atom in an insulator, and up to 20 in a metal. Where both functionals give a crystal no moments and a gap of over 0.15 eV, and r²SCAN shows that the coarser mesh displaces its structure, that is corrected in the same way.", "caveats": ["Elemental U has several states of the f electrons in r²SCANh, and we haven't checked that the lowest is found. So a formation energy is less sure than usual.", "The moments on uranium are the spins alone, without the orbital moment, which opposes the spin and is usually as large or larger. The real moments on uranium, and their order, may be quite different, and in many such metals they vanish."]}, "notes": ["The moments on uranium are the spins alone, without the orbital moment, which opposes the spin and is usually as large or larger. The real moments on uranium, and their order, may be quite different, and in many such metals they vanish.", "Uranium has no stable isotope, so this crystal is radioactive.", "r²SCANh began from r²SCAN's result, and ran on a coarser k-mesh. Its energy is corrected to the usual mesh by the change that r²SCAN shows between the two, which in a metal leaves it uncertain by 5 to 20 meV per atom.", "Elemental U has several states of the f electrons in r²SCANh, and we haven't checked that the lowest is found. So a formation energy is less sure than usual."], "structure": {"cell": {"a": 3.085, "c": 4.04}, "sites": [["U", "1a", 0, 0, 0], ["B", "2d", "1/3", "2/3", 0.5]], "relaxed_in": "r²SCANh", "starting_structure": "a measured one from the Crystallography Open Database", "before_relaxation": {"space_group": "P6/mmm", "cell": {"a": 3.13, "c": 3.989}, "sites": [["U", "1a", 0, 0, 0], ["B", "2d", "1/3", "2/3", 0.5]]}}, "values": {"volume_Å3_per_atom": 11.1, "density_g_per_cm3": 12.95, "formation_energy_eV_per_atom": -0.653, "band_gap_eV": 0.0, "magnetic_order": "ferromagnetic", "net_spin_moment_μB_per_formula_unit": 1.31, "largest_atomic_spin_moment_μB": 1.12}, "measured": ["Measured at an unlisted temperature: a = 3.130 Å and c = 3.989 Å (Toth et al., Monatshefte für Chemie - Chemical Monthly, 1961; COD 1510847). The relaxed volume is 1.6% smaller."], "notes_on_the_results": {"notes": ["Relaxed UB₂: space group P6/mmm, 3 atoms in the primitive cell, 11.10 Å³ per atom, 12.95 g/cm³", "Neighbours: U has 12 B at 2.69 Å and 6 U at 3.08 Å. B has 3 B at 1.78 Å and 6 U at 2.69 Å.", "Formation energy: −0.653 eV per atom, from α-U (space group Cmcm) and α-rhombohedral B (space group R-3m).", "Magnetism: undecided, since r²SCANh can't rank its best parallel and opposed orders. The results here are for the one that is ferromagnetic, with a net moment of 1.31 μB per formula unit (μ₀M = 0.457 T). The moments within atomic spheres, whose radii are about 0.4 of each atom's shortest bond and so grow with it, are U 1.12 μB. r²SCAN searched the magnetic orders from nine collinear starts, and its best with opposed spins was then relaxed in r²SCANh too. In r²SCANh that lies 11.3 meV per U above parallel spins, give or take 60 on these k-meshes, which is too little to rank them. In r²SCAN itself, the best order with opposed spins lies 2.4 meV per U above parallel spins.", "r²SCAN had relaxed the crystal to 11.14 Å³ per atom.", "Band gap (r²SCANh): none, so it is a metal."]}, "run_times": {"this_calculation": ["r²SCAN single point, 14 runs: from 3 s (3 atoms, 1,296 k-points, light settings) to 44 s (12 atoms, 324 k-points, spin-polarised, light settings) on 4 vCPUs (AMD EPYC), summing to 3.2 min.", "r²SCAN single point, 4 runs (spin-polarised): from 8 s (6 atoms, 3,872 k-points) to 28 s (12 atoms, 648 k-points) on 16 vCPUs (AMD EPYC), summing to 59 s.", "r²SCAN relaxation (3 atoms, 1,296 k-points, spin-polarised, 6 steps): 28 s on 4 vCPUs (AMD EPYC).", "r²SCAN relaxation, 4 runs (spin-polarised, 5 steps): from 28 s (3 atoms, 7,744 k-points) to 75 s (12 atoms, 648 k-points) on 16 vCPUs (AMD EPYC), summing to 3.4 min.", "r²SCANh single point, 5 runs (spin-polarised): from 48 s (3 atoms, 800 k-points) to 6.5 min (6 atoms, 400 k-points) on 16 vCPUs, summing to 14 min.", "PBEsol+U single point, 13 runs (spin-polarised): from 3 s (3 atoms, 100 k-points) to 11 s (6 atoms, 50 k-points) on 4 vCPUs (AMD EPYC), summing to 66 s.", "PBEsol+U search for the lowest filling of the orbitals, 2 runs (spin-polarised, light settings): 24 s (6 atoms, 50 k-points) and 28 s (3 atoms, 100 k-points) on 4 vCPUs (AMD EPYC).", "r²SCANh relaxation, 3 runs (spin-polarised): from 1.9 min (3 atoms, 800 k-points, 4 steps) to 5.6 min (6 atoms, 400 k-points, 4 steps) on 16 vCPUs (AMD EPYC), summing to 11 min.", "r²SCANh relaxation, with its SCF unconverged (6 atoms, 400 k-points, spin-polarised): 15 s on 16 vCPUs (AMD EPYC).", "Together these used 8.4 vCPU-hours."]}}